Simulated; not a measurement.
{"material": "amorphous Si₅₀As₂₀Te₃₀", "nominal_atomic_percent": {"As": 20.0, "Si": 50.0, "Te": 30.0}, "how_its_cells_were_made": "A learned potential (a NEP) cooled 6 melts of about 100 atoms (starting temperature 1200 K) at 0.7 K/ps, under 0.3 GPa, and another, PET-MAD, annealed them. VASP, in r²SCAN+rVV10 without spin, then relaxed each glass's atoms and volume at 0 K. The melts were cooled under a load, which was chosen to bring six trial glasses near their measured densities. So fast a quench leaves more disorder than a real glass has, and the composition may really crystallise or unmix.", "cell": "Number 1 of 6. One cell's values scatter about the glass's.", "atoms_in_the_cell": {"As": 20, "Si": 50, "Te": 30}, "structure": {"method": "A learned potential's quench, last relaxed in r²SCAN+rVV10 by our DFT code.", "cubic_cell_side_angstrom": 14.102, "positions_angstrom": {"As": [[4.98, 4.96, 12.18], [2.93, 13.81, 12.22], [8.1, 11.37, 2.38], [10.19, 10.31, 4.3], [4.0, 0.02, 8.42], [2.3, 3.44, 7.51], [1.4, 7.96, 3.73], [2.21, 7.08, 11.98], [7.62, 2.14, 12.39], [8.53, 9.52, 0.67], [10.12, 6.18, 13.94], [9.99, 6.85, 3.62], [9.34, 9.04, 10.0], [13.39, 5.23, 4.4], [5.34, 13.46, 12.19], [14.1, 13.76, 6.33], [5.7, 1.34, 13.63], [2.37, 2.01, 11.43], [1.98, 1.99, 4.61], [2.25, 3.52, 0.29]], "Si": [[2.93, 4.98, 2.06], [4.66, 9.94, 2.95], [8.23, 4.04, 7.1], [11.67, 12.93, 2.02], [5.29, 3.38, 9.05], [0.84, 5.91, 2.7], [10.13, 10.71, 13.41], [0.9, 8.99, 12.71], [7.26, 4.44, 12.7], [13.59, 12.48, 8.15], [9.95, 0.6, 6.82], [1.09, 5.13, 13.02], [2.76, 8.89, 1.99], [11.84, 4.72, 0.86], [8.34, 12.92, 7.0], [3.64, 3.64, 3.84], [6.89, 2.1, 10.13], [12.35, 9.16, 1.43], [11.13, 9.52, 11.58], [13.42, 9.02, 3.48], [4.23, 7.02, 13.21], [9.55, 6.8, 9.18], [9.42, 13.28, 1.39], [2.55, 13.11, 10.02], [10.28, 8.01, 1.5], [8.96, 10.72, 6.31], [11.89, 8.2, 7.07], [8.76, 3.08, 9.17], [11.9, 13.97, 5.63], [13.43, 10.27, 11.32], [12.26, 1.62, 4.15], [13.94, 3.01, 5.01], [4.67, 5.47, 9.84], [12.97, 0.86, 2.07], [8.99, 2.43, 5.57], [3.33, 2.14, 9.24], [13.86, 5.86, 0.67], [11.33, 4.9, 3.14], [4.06, 6.99, 1.43], [11.77, 12.09, 4.21], [10.31, 2.79, 3.67], [12.08, 11.25, 0.47], [0.3, 10.54, 9.16], [5.97, 3.47, 6.8], [10.37, 9.8, 7.99], [5.88, 14.09, 9.91], [11.55, 8.32, 4.73], [6.72, 1.84, 5.23], [3.98, 2.91, 12.9], [13.4, 7.92, 13.94]], "Te": [[6.48, 13.46, 5.37], [10.77, 1.58, 9.03], [12.02, 7.14, 11.94], [0.22, 14.1, 9.96], [2.06, 10.55, 0.24], [1.37, 0.5, 2.46], [2.28, 5.56, 9.1], [6.11, 8.48, 12.38], [13.39, 12.42, 12.7], [13.67, 4.22, 11.32], [11.67, 5.89, 8.2], [5.63, 7.81, 9.7], [12.42, 2.34, 0.03], [6.05, 7.82, 2.78], [6.77, 9.34, 6.06], [13.84, 3.09, 7.54], [11.2, 12.03, 8.92], [7.44, 12.21, 9.3], [0.24, 8.54, 7.64], [5.54, 2.21, 3.01], [9.17, 13.02, 12.95], [9.29, 4.91, 10.99], [2.77, 10.62, 9.69], [7.97, 6.54, 7.22], [5.61, 11.8, 1.5], [4.33, 10.49, 5.41], [8.84, 1.64, 1.83], [14.1, 11.22, 4.55], [7.74, 5.14, 0.91], [4.73, 5.25, 5.5]]}}, "density": {"method": "The volume that VASP's r²SCAN+rVV10 gave after the learned potential's quench.", "known_error": "It was about 4% under the measured density in 32 chalcogenide glasses and films.", "g_per_cm3": 3.99}, "thermal_conductivity": {"method": "Calculated by the harmonic theory of Allen and Feldman, in r²SCAN+rVV10 without spin, by our plane-wave PAW DFT code. That relaxed the cell's atoms again at its volume, to 0.003 eV/Å, and found its force constants by perturbation theory, at 300 eV and Γ. They were interpolated to 4×4×4 wavevectors. The long-ranged forces of the Born charges are left out in this cell, where the filled and empty levels at that k-point, which may be a defect's, lie within 0.5 eV, and the levels there are smeared by 0.05 eV. A mode's diffusivity sums its couplings to the others by the heat flux, and we gave that sum's delta function a Gaussian's standard deviation of 0.58 meV, which is four spacings of the lower half of the modes. The modes have Bose–Einstein statistics, and the structure is frozen at every temperature. Anharmonicity, the long free paths of sound waves, any electrons' heat and a film's interfaces are left out.", "known_error": "It usually reads low, and it failed its check on changes. For about 35 chalcogenide glasses and films at room temperature, it gave a median of about 0.75 of the measured value, and 0.6 to 1.15 for eight in ten. Most bulk selenides read about 0.7, as did Ge₂Sb₂Te₅, the best-measured film, while one laboratory's films and two Te-rich glasses mostly read high. It followed the changes among bulk Ge–Ga–Se glasses, but among like tellurides it did worse than assuming none. Other temperatures are unchecked, and many such glasses soften or crystallise below 600 K.", "at_300_k_w_per_m_k": 0.164, "along_x_y_and_z_at_300_k_w_per_m_k": [0.153, 0.184, 0.153], "by_temperature_w_per_m_k": {"100 K": 0.135, "150 K": 0.15, "200 K": 0.157, "250 K": 0.161, "300 K": 0.164, "400 K": 0.166, "500 K": 0.168, "600 K": 0.168}}, "run_times": ["r²SCAN+rVV10 relaxation, perturbation theory and Allen–Feldman sums in our DFT code (100 atoms): 587 s on 16 vCPUs (AMD EPYC)."]}